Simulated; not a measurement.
{"fragment": "Hf(N(CH3)2)3Cp", "formula": "HfC11H23N3", "abbreviations": {"Cp": "cyclopentadienyl, C5H5"}, "face": "HfN(100)", "about": "Part of a network of reactions for the thermal atomic layer deposition of HfN on itself. The slab was cut from the crystal at rev-vdW-DF2's lattice (a = 4.529 Å), and is 6.9 Å thick, with its lowest 50% of atoms held and Hf and N outermost. In rev-vdW-DF2 it had the lowest surface energy of 6 endings with the film's own formula, of 6 low-index faces that aren't polar, each in its smallest cell. In rev-vdW-DF2's tests of this slab with Cl, CO and an adatom, a finer k-mesh than the energies' moved an energy of adsorption by up to 0.02 eV (1.1%), a wider cell (where the site was the same) by 0.01 eV (0.6%), and more held layers by 0.07 eV (3.0%), where the percentages are of those energies' mean size. Its low work function can bring the program's warning of density in the vacuum, but 7.5 Å more vacuum moved the energies of NH₃, NH₂ and Br by at most 0.001 eV (0.1% of their binding). Vibrations are taken on a rigid slab, so by the reduced mass the stretch of a bond to one of its N, other than H's, can be a quarter or more too low.", "method": "Plane-wave PAW DFT. rev-vdW-DF2 made the structures and vibrations, from starts that learned potentials proposed, and r²SCAN+rVV10, optB88-vdW and RPBE are single points on those structures. optB88-vdW is close kin to rev-vdW-DF2, so their agreement shows little, and RPBE has no dispersion, so it binds large fragments too weakly. A star marks what is adsorbed. Each fragment is alone in its cell on a clean face, where a film that grows is crowded and rough. Energies are electronic, with no zero-point energy unless they say so. The slab is Hf60N60, with its lowest 60 atoms held, in a cell of 1.54 nm² by 25 Å, with a dipole correction. Its k-mesh is 2×2 shifted for structures and 3×3 shifted for energies, which are extrapolated from a Gaussian smearing of 0.2 eV. Each energy had a search for lower electronic states. rev-vdW-DF2's also tested for a magnet, and the other methods have spin only where it found one. Free molecules and solids were relaxed in rev-vdW-DF2 too, in cells and meshes of their own, and each method has one cutoff for them and the slab. Atoms count as bonded within 1.22 times the sum of their covalent radii plus 0.1 Å, and hollows of different stacking aren't told apart. Wavenumbers are with the slab held still, so by the reduced mass the stretch of a bond to one of its atoms is too low, by up to about half where that atom is much the lighter.", "search": "The learned potential PET-MAD relaxed 112 starts, which were made by bringing the free molecule down onto the face, so a form that lies behind a barrier isn't among them. It then tried 96 changes to the lowest. Another learned potential relaxed 144 more starts. DFT relaxed 4 of the proposed structures.", "known_errors": ["Against 9 binding energies of H, O and small molecules on Ru, Rh and Ir, derived from measurements, the mean absolute error was 0.33 eV (29% of the mean size) in rev-vdW-DF2, 0.49 (43%) in r²SCAN+rVV10, 0.33 (29%) in optB88-vdW and 0.29 (25%) in RPBE. In rev-vdW-DF2, all of them were too strong. RPBE's error is mostly that of NH₃ and two alkanes, which it binds too weakly or not at all. In rev-vdW-DF2, 7 differences between them of over 0.2 eV (0.61 on average) were 25% off, and 100% had the right sign. So rev-vdW-DF2 missed our pass mark (0.2 eV and 25%, with differences under 50% off and 85% right in sign). Trends between faces are barely tested. No measured case had a halogen, a precursor or a large ligand, or was on Mo or a compound.", "In all 26 whole reactions that were checked against tabulated enthalpies (of metal halides, carbonyls and RuO₄), all four methods put the way from the gaseous precursor to the film too far uphill, by a mean 1.6 to 1.9 eV a molecule (47% to 57% of the mean size). Their spread doesn't show this error, and how it's shared among the steps is unknown.", "A random 75 early fragments were searched again, about three times as hard and from another seed. In rev-vdW-DF2 that found a state over 0.1 eV lower (3% of a mean formation energy) in 6 of them, by at most 0.8 eV. The larger ones among them had had about 50 to 65 starts on PET-MAD, where later ones have 112."], "adsorption_energy_eV": {"reaction": "Hf(N(CH3)2)3Cp(g) → Hf(N(CH3)2)3(Cp)*", "rev-vdW-DF2": -2.34, "r²SCAN+rVV10": -2.99, "optB88-vdW": -2.65, "RPBE": 0.85, "range": "3.84 eV, 174% of their mean size (0.65 eV without RPBE)", "signs": "differ, but only by RPBE's"}, "formation_energy_eV": {"reaction": "Hf(solid) + 11 CH4(g) + 3 NH3(g) → Hf(N(CH3)2)3(Cp)* + 15 H2(g)", "rev-vdW-DF2": 6.75, "r²SCAN+rVV10": 7.38, "optB88-vdW": 6.11, "RPBE": 12.25, "range": "6.14 eV, 76% of their mean size (1.27 eV without RPBE)", "signs": "agree"}, "desorption": {"about": "Whole, by detailed balance with an ideal gas, assuming that every collision sticks with no barrier, on 15 sites a nm². It may react sooner. The adsorbate's atoms vibrate harmonically on a rigid slab, with imaginary modes and those under 50 cm⁻¹ raised to that, which understates the entropy of what is loosely bound.", "°C": [200, 300, 400], "rev-vdW-DF2_zero_point_change_on_adsorbing_eV": 0.09, "free_energy_of_adsorption_at_10_Pa_eV": {"rev-vdW-DF2": [-0.47, -0.1, 0.28], "r²SCAN+rVV10": [-1.13, -0.75, -0.37], "optB88-vdW": [-0.78, -0.4, -0.03]}, "log10_rate_constant_per_s": {"rev-vdW-DF2": [-1.4, 2.7, 5.6], "r²SCAN+rVV10": [-8.4, -3.0, 0.8], "optB88-vdW": [-4.7, 0.0, 3.3], "range": [7.0, 5.7, 4.8]}, "unbound_at_this_structure_or_too_weakly_bound_for_a_rate_in": ["RPBE"]}, "in_rev-vdW-DF2": {"bonded": "Hf to 4 Hf and 1 N; N to 1 Hf (×3)", "bonds_to_the_slab_Å": {"Hf1–N(s)": [2.4], "Hf1–Hf(s)": [3.27, 3.46, 3.46, 3.71], "N6–Hf(s)": [2.3], "N15–Hf(s)": [2.3], "N24–Hf(s)": [2.29]}, "own_bonds_Å": {"Hf1–N6": 2.41, "C2–N6": 1.47, "N6–C7": 1.48, "Hf1–N15": 2.41, "C11–N15": 1.48, "N15–C16": 1.47, "Hf1–N24": 2.3, "C20–N24": 1.47, "N24–C25": 1.47, "Hf1–C29": 2.61, "Hf1–C31": 2.63, "C29–C31": 1.41, "Hf1–C33": 2.62, "C31–C33": 1.42, "Hf1–C35": 2.61, "C33–C35": 1.41, "Hf1–C37": 2.57, "C29–C37": 1.42, "C35–C37": 1.42}, "bader_charge_e": -0.76, "bader_charges_e": {"Hf1": 1.97, "C2": 0.33, "N6": -1.19, "C7": 0.29, "C11": 0.29, "N15": -1.19, "C16": 0.33, "C20": 0.29, "N24": -1.19, "C25": 0.29, "C29": -0.11, "C31": -0.15, "C33": -0.15, "C35": -0.11, "C37": -0.19}, "work_function_eV": {"clean": 2.87, "with_it": 2.67}, "d_band_centre_of_the_bonded_atoms_when_clean_eV": 1.44, "largest_move_of_a_slab_atom_Å": 0.23, "wavenumbers_cm-1": "45 46 57 79 86 103 104 121 131 144 162 165 179 192 210 211 223 233 240 255 261 263 278 283 292 312 334 342 370 376 445 453 460 493 498 515 586 591 751 783 793 837 837 881 883 895 895 902 994 996 1003 1008 1012 1045 1049 1050 1063 1066 1072 1075 1079 1097 1106 1107 1142 1172 1173 1188 1250 1347 1349 1351 1371 1375 1382 1384 1387 1400 1407 1407 1414 1423 1425 1432 1437 1442 1443 1447 1448 1462 1471 2683 2688 2760 2764 2879 2883 2907 2909 2912 2914 2918 2920 2977 2983 2990 2991 3089 3097 3136 3143 3157 3192 3194", "structure_Å": "Hf1 0.00 0.00 2.61; C2 3.04 1.37 2.70; H3 3.79 2.05 2.21; H4 3.29 0.34 2.44; H5 3.22 1.52 3.78; N6 1.67 1.71 2.30; C7 1.43 3.06 2.85; H8 0.54 3.52 2.41; H9 1.31 3.07 3.95; H10 2.29 3.73 2.60; C11 -2.04 -2.71 2.84; H12 -2.21 -3.77 2.61; H13 -2.12 -2.59 3.94; H14 -2.86 -2.14 2.38; N15 -0.73 -2.28 2.30; C16 0.22 -3.32 2.71; H17 -0.02 -4.30 2.23; H18 0.18 -3.54 3.80; H19 1.25 -3.05 2.44; C20 -2.03 2.57 2.73; H21 -2.93 3.05 2.28; H22 -1.15 3.14 2.45; H23 -2.17 2.64 3.83; N24 -1.96 1.17 2.28; C25 -3.23 0.58 2.72; H26 -4.08 1.14 2.27; H27 -3.31 -0.47 2.44; H28 -3.37 0.67 3.82; C29 -0.15 -1.24 4.91; H30 -0.42 -2.29 4.96; C31 -1.06 -0.17 5.01; H32 -2.13 -0.27 5.13; C33 -0.30 1.03 5.01; H34 -0.69 2.04 5.12; C35 1.05 0.69 4.90; H36 1.88 1.38 4.95; C37 1.17 -0.72 4.78; H38 2.09 -1.30 4.73; Hf(s) -1.70 1.02 0.00; Hf(s) 1.42 1.79 0.01; Hf(s) -0.91 -2.10 0.01; Hf(s) 2.22 -1.33 -0.05; N(s) 0.25 -0.15 0.23"}, "doubts": ["Some of these results are doubtful; see the notes after them."], "notes_on_the_results": {"doubts": ["In DFT 1 of its 4 starts didn't stay whole, and the lowest of those became Hf(N(CH3)2)2(Cp)* + N(CH3)2*, so this minimum may be a high and short-lived one, whose energy is no guide to how strongly the face binds it."]}, "run_times": ["a search for a fragment's poses with the learned potential PET-MAD (158 atoms): 2,225 s on 16 vCPUs (AMD EPYC).", "relaxations with a learned potential, and not DFT (158 atoms): 48 s on one shared H100.", "rev-vdW-DF2 relaxation of a slab, 5 runs (120 to 158 atoms): 125 to 4,481 s each on 16 vCPUs (AMD EPYC, Intel Xeon).", "a run of the DFT code that needed more memory, 2 runs (120 to 158 atoms): 433 to 1,107 s each on 16 vCPUs (Intel Xeon).", "rev-vdW-DF2 single point on a slab, with a search for lower electronic states, 2 runs (120 to 158 atoms): 928 to 1,149 s each on 32 vCPUs (AMD EPYC, Intel Xeon).", "r²SCAN+rVV10 single point on a slab, with a search for lower electronic states, 2 runs (120 to 158 atoms): 509 to 899 s each on 16 vCPUs (AMD EPYC, Intel Xeon).", "optB88-vdW single point on a slab, with a search for lower electronic states, 2 runs (120 to 158 atoms): 219 to 234 s each on 16 vCPUs (AMD EPYC, Intel Xeon).", "RPBE single point on a slab, with a search for lower electronic states, 2 runs (120 to 158 atoms): 162 to 231 s each on 16 vCPUs (AMD EPYC).", "rev-vdW-DF2 single point on a slab, with a search for lower electronic states (120 atoms): 70 s on 16 vCPUs (AMD EPYC).", "rev-vdW-DF2 force constants of an adsorbate by finite differences in the DFT code, 7 runs (158 atoms): 1,694 to 4,273 s each on 16 vCPUs (AMD EPYC, Intel Xeon)."]}